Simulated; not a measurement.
{"formula": "Co3Ga2Ge2", "space_group": "Immm", "property": "relaxed structure and formation energy", "method": {"name": "r²SCAN", "program": "dft", "known_error": "On magnetic metals in our tests, it missed measured formation enthalpies by 0.08 eV per atom and volumes by 2% on average. Its competing phases and elements may have used one too. Put on one zero, their energies agreed within 0.13 meV per atom in nine of ten, but about one magnetic run in fifty ended in another state."}, "notes": ["A learned potential took the relaxation's first steps, and DFT finished it. No distortion of lower symmetry was looked for, except any that an order of spins or orbitals brings, so the crystal may be unstable against one.", "The hull is built from a list of measured and predicted phases of these elements, in the same method. Most of those were relaxed by a learned potential and then loosely by DFT, which in a few left the potential's cell as it was.", "In our tests the cohesive energies of 22 transition metals missed by 0.4 eV per atom on average, and a compound carries its elements' errors in proportion.", "The states at the Fermi level are averaged over about 0.1 eV.", "A label such as Co1 counts that element's sites, in the structure's order.", "The formation energy is relative to ferromagnetic fcc Co (lower in r²SCAN than its usual form), α-Ga and diamond Ge.", "Our list of phases has no other structure of this formula, so none was compared.", "r²SCAN puts the magnetic metals Cr, Fe and Co too low in energy beside many of their compounds, so one that has been made can seem unstable, most of all where that element is among its competing phases. In our tests, the formation energies of CoSb, Co₂P, Zr₂Co, HfCo₂, FeGe, FeSi and Cr₃Si lay about 0.1 to 0.2 eV per atom above measured ones, but those of Pt's alloys with Cr or Fe (CrPt₃, FePt, FePt₃ and Fe₃Pt) lay about as far below.", "r²SCAN can give a metal moments that are too large, or that the real one lacks, and can choose the wrong order."], "values": {"formation_energy_eV_per_atom": -0.09, "energy_above_hull_meV_per_atom": 57, "cohesive_energy_eV_per_atom": 4.04, "band_gap_eV": 0.0, "states_at_fermi_level_per_eV_per_atom": 0.38, "unenhanced_sommerfeld_coefficient_mJ_per_K2_per_mol_of_atoms": 0.9, "density_g_per_cm3": 8.43, "volume_Å3_per_atom": 12.99, "magnetic_order": "ferromagnetic", "kind_of_order_is_decided_in_this_method": true, "net_moment_μB_per_formula_unit": 1.46, "dimensions_of_bonding": 3, "is_polar": false, "nearest_neighbours_Å": {"Co–Ge": 2.37, "Co–Ga": 2.42}, "neighbours": {"Co1": "4 Ga at 2.42 Å, 4 Ge at 2.43 Å and 2 Co at 2.72 Å", "Co2": "4 Ge (2 at 2.37 and 2 at 2.55 Å), 4 Ga (2 at 2.46 and 2 at 2.56 Å) and 5 Co (1 at 2.72 and 4 at 2.84 Å)", "Ga": "6 Co (2 at 2.42, 2 at 2.46 and 2 at 2.56 Å), 1 Ga at 2.65 Å and 4 Ge at 2.83 Å", "Ge": "6 Co (2 at 2.37, 2 at 2.43 and 2 at 2.55 Å), 1 Ge at 2.82 Å and 4 Ga at 2.83 Å"}, "lowest_mixture_of_other_formulas": [{"formula": "CoGe", "space_group": "Pnma", "share_of_atoms": 0.571, "formation_energy_eV_per_atom": -0.104, "structure_is_by_analogy": true}, {"formula": "CoGa2", "space_group": "P4/mmm", "share_of_atoms": 0.429, "formation_energy_eV_per_atom": -0.204, "structure_is_by_analogy": true}], "energy_above_that_mixture_meV_per_atom": 57}, "structure": {"cell": {"a": 3.947, "b": 4.059, "c": 11.35}, "sites": [["Co", "2a", 0, 0, 0], ["Co", "4i", 0, 0, 0.2396], ["Ga", "4j", 0.5, 0, 0.3833], ["Ge", "4j", 0.5, 0, 0.1244]], "relaxed_in": "r²SCAN", "before_relaxation": {"source": "a calculated one from the Alexandria database", "space_group": "Immm", "cell": {"a": 3.948, "b": 4.087, "c": 11.611}, "sites": [["Co", "2a", 0, 0, 0], ["Co", "4i", 0, 0, 0.2383], ["Ga", "4j", 0.5, 0, 0.3838], ["Ge", "4j", 0.5, 0, 0.1227]]}}, "notes_on_the_results": {"notes": ["The relaxed crystal is itself among the listed phases, one from Alexandria."]}, "run_times": {"relaxation_and_ground_state": ["The learned potential PET-OMat, first guess at the structure, which DFT may not use (7 atoms): 13 s on 4 vCPUs (AMD EPYC).", "r²SCAN single point, 13 runs: from 6 s (7 atoms, 480 k-points, light settings) to 3.3 min (14 atoms, 256 k-points, spin-polarised, light settings) on 4 vCPUs, summing to 11 min.", "r²SCAN single point, 4 runs (spin-polarised): from 9 s (14 atoms, 240 k-points, light settings) to 63 s (28 atoms, 288 k-points) on 16 vCPUs (AMD EPYC), summing to 95 s.", "r²SCAN single point (14 atoms, 240 k-points, spin-polarised, light settings): 3 s on one H100 GPU.", "r²SCAN relaxation, 3 runs (6 steps): from 17 s (7 atoms, 400 k-points, spin-polarised) to 46 s (14 atoms, 200 k-points, spin-polarised) on 4 vCPUs, summing to 81 s.", "r²SCAN relaxation (14 atoms, 200 k-points, spin-polarised, 6 steps): 4 s on one H100 GPU.", "r²SCAN relaxation, 3 runs: from 14 s (7 atoms, 972 k-points, 4 steps) to 14 min (28 atoms, 288 k-points, spin-polarised, 4 steps) on 16 vCPUs (Intel Xeon), summing to 16 min.", "r²SCAN single point, 2 runs (spin-polarised, light settings): 2.2 min (14 atoms, 240 k-points) and 5.9 min (7 atoms, 480 k-points) on 4 vCPUs.", "r²SCAN single point with band energies (7 atoms, 1,152 k-points, bands at 363 k-points, spin-polarised): 57 s on 4 vCPUs (Intel Xeon Platinum 8488C).", "Together these used 6.0 vCPU-hours and 8 s of an H100."]}}